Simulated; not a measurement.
{"formula": "Rb2CuCl4", "space_group": "Cmce", "property": "relaxed structure and ground state", "method": {"name": "r²SCANh", "program": "dft", "in_general": "The crystal is relaxed with density functional theory in a plane-wave PAW code, using r²SCANh, a hybrid of r²SCAN with a tenth of exact exchange, with spin. DFT starts from a learned potential's guess (PET-MAD or PET-OMat) where that lies near the starting structure, and from the starting structure too where the guess goes far. A few collinear magnetic orders are tried wherever a moment survives, and the relaxation keeps the starting symmetry unless such an order lowers it. All this is at 0 K, for perfectly ordered crystals, without zero-point energy, spin–orbit coupling, a Hubbard U or long-range dispersion forces. Here r²SCAN relaxes each crystal first and searches its magnetic orders. r²SCANh then relaxes it again on a coarser k-mesh, and its energy is corrected to the usual mesh by the change that r²SCAN shows between the two. That leaves an error of about 2 meV per atom in an insulator, and up to 20 in a metal. Where both functionals give a crystal no moments and a gap of over 0.15 eV, and r²SCAN shows that the coarser mesh displaces its structure, that is corrected in the same way."}, "values": {"volume_Å3_per_atom": 28.64, "density_g_per_cm3": 3.12, "formation_energy_eV_per_atom": -1.664, "band_gap_eV": 2.06, "least_direct_gap_eV": 2.61, "magnetic_order": "ferromagnetic", "net_spin_moment_μB_per_formula_unit": 1.0, "largest_atomic_spin_moment_μB": 0.63}, "structure": {"cell": {"a": 15.639, "b": 7.16, "c": 7.16}, "sites": [["Rb", "8d", 0.3613, 0, 0], ["Cu", "4a", 0, 0, 0], ["Cl", "8d", 0.1505, 0, 0], ["Cl", "8f", 0, 0.224, 0.224]], "relaxed_in": "r²SCANh", "starting_structure": "a measured one from the Crystallography Open Database", "before_relaxation": {"space_group": "Cmce", "cell": {"a": 15.534, "b": 7.197, "c": 7.187}, "sites": [["Rb", "8d", 0.3584, 0, 0], ["Cu", "4a", 0, 0, 0], ["Cl", "8d", 0.1496, 0, 0], ["Cl", "8f", 0, 0.234, 0.232]]}}, "measured": ["Measured at an unlisted temperature: a = 15.534 Å, b = 7.197 Å and c = 7.187 Å (Witteveen et al., Materials Research Bulletin 9, 345, 1974; COD 1528214). The relaxed volume is 0.2% smaller. In the measured cell, the relaxed fractional coordinates put every atom within 0.10 Å of its measured place."], "notes_on_the_results": {"notes": ["Relaxed Rb₂CuCl₄: space group Cmce, 14 atoms in the primitive cell, 28.64 Å³ per atom, 3.12 g/cm³", "Neighbours: Rb has 9 Cl (1 at 3.30, 4 at 3.34 and 4 at 3.58 Å). Cu has 6 Cl (2 at 2.27, 2 at 2.35 and 2 at 2.80 Å) [CuCl₆ octahedron, uneven bonds]. Cl1 has 1 Cu at 2.35 Å and 5 Rb (1 at 3.30 and 4 at 3.58 Å). Cl2 has 2 Cu at 2.27 and 2.80 Å (180° apart) and 4 Rb at 3.34 Å.", "Formation energy: −1.664 eV per atom, from bcc Rb (space group Im-3m), fcc Cu (space group Fm-3m) and Cl₂ molecules.", "Magnetism: undecided, since r²SCANh can't rank its best parallel and opposed orders. The results here are for the one that is ferromagnetic, with a net moment of 1.00 μB per formula unit (μ₀M = 0.058 T). The pairs that Cl bridges at over 140° are Cu–Cl–Cu at 5.06 Å (180°). The moments within atomic spheres, whose radii are about 0.4 of each atom's shortest bond and so grow with it, are Cu 0.63, Cl1 0.08, Cl2 0.07 μB. r²SCAN searched the magnetic orders from nine collinear starts, and its best with opposed spins was then relaxed in r²SCANh, as were parallel spins. In r²SCANh it lies 0.1 meV per Cu below them, which is too little to rank them. In r²SCAN itself, the best order with opposed spins lies 0.2 meV per Cu below parallel spins.", "r²SCAN had relaxed the crystal to 28.59 Å³ per atom.", "Band gap (r²SCANh): 2.06 eV, from the top of the valence bands at the zone-boundary point k = (1, 0, 0) in the majority spin to the bottom of the conduction bands at a point near k = (0, 0.53, 0) in the other. The least direct gap within one spin is 2.61 eV, at a point near k = (1, 0.39, 0). On this structure r²SCAN's gap is 0.85 eV, and its least direct gap within one spin is 1.36 eV. Here k is in the reciprocal axes of the conventional cell."]}, "run_times": {"this_calculation": ["r²SCAN single point, 8 runs: from 6 s (14 atoms, 36 k-points, light settings) to 18 s (14 atoms, 48 k-points, spin-polarised, light settings) on 4 vCPUs (AMD EPYC), summing to 1.7 min.", "r²SCAN single point, 11 runs (spin-polarised): from 8 s (28 atoms, 18 k-points, light settings) to 27 s (28 atoms, 60 k-points) on 16 vCPUs, summing to 2.3 min.", "r²SCAN relaxation (14 atoms, 75 k-points, spin-polarised, 8 steps): 25 s on 16 vCPUs (Intel Xeon).", "r²SCANh single point, 2 runs (14 atoms, spin-polarised): 22 s (3×3×3 k-mesh) and 82 s (24 k-points) on 16 vCPUs.", "r²SCANh single point (28 atoms, 12 k-points, spin-polarised): 53 s on 32 vCPUs (Intel Xeon).", "PBEsol+U single point, 4 runs (spin-polarised): from 6 s (14 atoms, 6 k-points) to 14 s (28 atoms, 4 k-points) on 4 vCPUs, summing to 36 s.", "PBEsol+U search for the lowest filling of the orbitals, 2 runs (spin-polarised, light settings): 10 s (28 atoms, 4 k-points) and 41 s (14 atoms, 6 k-points) on 4 vCPUs.", "r²SCANh single point (14 atoms, 24 k-points, spin-polarised): 2.6 min on 16 vCPUs (Intel Xeon).", "r²SCANh single point (28 atoms, 12 k-points, spin-polarised): 2.8 min on 32 vCPUs (AMD EPYC).", "r²SCANh relaxation (28 atoms, 12 k-points, spin-polarised, 3 steps): 66 s on 32 vCPUs (AMD EPYC).", "r²SCANh relaxation (14 atoms, 24 k-points, spin-polarised, 3 steps): 73 s on 16 vCPUs (AMD EPYC).", "r²SCAN single point with band energies, 4 runs (14 atoms, 120 k-points, spin-polarised): from 9 s (bands at 15 k-points) to 21 s (bands at 33 k-points) on 16 vCPUs (AMD EPYC), summing to 65 s.", "r²SCANh single point with band energies (14 atoms, 3×3×3 k-mesh, bands at 6 k-points, spin-polarised): 46 s on 16 vCPUs (AMD EPYC).", "Together these used 5.5 vCPU-hours."]}}